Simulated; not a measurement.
{"formula": "GdHCl", "space_group": "R-3m", "property": "relaxed structure and formation energy", "method": {"name": "r²SCAN+rVV10", "program": "dft", "known_error": "On layered crystals in our tests, it missed measured formation enthalpies by 0.08 eV per atom and volumes by 1.9% on average. Its competing phases and elements may have used any of our builds. Put on one zero, their energies agreed within 0.13 meV per atom in nine of ten, but about one magnetic run in fifty ended in another state."}, "notes": ["The hull is built from a list of measured and predicted phases of these elements, in the same method. Most of those were relaxed by a learned potential and then loosely by DFT, which in a few left the potential's cell as it was.", "The states at the Fermi level are averaged over about 0.1 eV.", "The formation energy leaves out zero-point energy, which matters with so much hydrogen.", "The formation energy is relative to ferromagnetic hcp Gd, H₂ molecules and Cl₂ molecules.", "Our list of phases has no other structure of this formula, so none was compared.", "Without a U, r²SCAN+rVV10 can turn an insulating oxide or halide with moments into a metal."], "caution": "Some of these results are doubtful; see the notes after them.", "structure": {"cell": {"a": 3.802, "c": 27.379}, "sites": [["Gd", "6c", 0, 0, 0.1157], ["H", "6c", 0, 0, 0.1972], ["Cl", "6c", 0, 0, 0.3869]], "relaxed_in": "r²SCAN+rVV10", "before_relaxation": {"source": "a calculated one from the Open Quantum Materials Database", "space_group": "R-3m", "cell": {"a": 3.816, "c": 28.496}, "sites": [["Gd", "6c", 0, 0, 0.1179], ["H", "6c", 0, 0, 0.1958], ["Cl", "6c", 0, 0, 0.3923]]}}, "values": {"formation_energy_eV_per_atom": -1.652, "energy_above_hull_meV_per_atom": 0, "cohesive_energy_eV_per_atom": 4.3, "band_gap_eV": 0.0, "states_at_fermi_level_per_eV_per_atom": 0.13, "unenhanced_sommerfeld_coefficient_mJ_per_K2_per_mol_of_atoms": 0.3, "density_g_per_cm3": 5.63, "volume_Å3_per_atom": 19.05, "magnetic_order": "antiferromagnetic", "kind_of_order_is_decided_in_this_method": true, "net_moment_μB_per_formula_unit": 0.0, "dimensions_of_bonding": 2, "is_polar": false, "nearest_neighbours_Å": {"Gd–H": 2.23, "Gd–Cl": 2.78}, "neighbours": {"Gd": "4 H (1 at 2.23 and 3 at 2.27 Å) and 3 Cl at 2.78 Å", "H": "4 Gd (1 at 2.23 and 3 at 2.27 Å)", "Cl": "3 Gd at 2.78 Å"}, "shortest_distances_of_other_pairs_Å": {"Gd–Gd": 3.55}, "lowest_mixture_of_other_formulas": [{"formula": "GdCl2", "space_group": "R3m", "share_of_atoms": 0.5, "formation_energy_eV_per_atom": -2.429, "structure_is_from": "Alexandria"}, {"formula": "GdH2", "space_group": "Fm-3m", "share_of_atoms": 0.5, "formation_energy_eV_per_atom": -0.766, "structure_is_from": "the Materials Project"}], "energy_above_that_mixture_meV_per_atom": -55}, "notes_on_the_results": {"notes": ["DFT reaches this structure both by itself and after a learned potential has taken the relaxation's first steps. No distortion of lower symmetry was looked for, except any that an order of spins or orbitals brings, so the crystal may be unstable against one.", "Through its 4 H and 3 Cl, Gd shares edges with 9 Gd.", "The strongest bonds, judged by their lengths, form layers, and the shortest contact between those is Cl–Cl at 3.66 Å.", "It has no gap, as the valence and conduction bands overlap, by at least 0.24 eV.", "r²SCAN+rVV10 can choose the wrong magnetic order in a metal."]}, "run_times": {"relaxation_and_ground_state": ["The learned potential PET-OMat, first guess at the structure, which DFT may not use (6 atoms): 14 s on 4 vCPUs (AMD EPYC).", "r²SCAN+rVV10 single point, 5 runs (6 atoms, spin-polarised): from 7 s (392 k-points, light settings) to 10 s (432 k-points, light settings) on 4 vCPUs (Intel Xeon), summing to 42 s.", "r²SCAN+rVV10 single point, 6 runs (12 atoms, 196 k-points, spin-polarised, light settings): 7 to 15 s each on 16 vCPUs (Intel Xeon), summing to 60 s.", "r²SCAN+rVV10 relaxation, 4 runs (6 atoms, spin-polarised): from 6 s (432 k-points, 2 steps) to 25 s (1,024 k-points, 6 steps) on 16 vCPUs (Intel Xeon), summing to 67 s.", "r²SCAN+rVV10 relaxation (6 atoms, 121 k-points, spin-polarised, 6 steps): 17 s on 4 vCPUs (Intel Xeon).", "r²SCAN+rVV10 single point with band energies, 3 runs (6 atoms, 1,024 k-points, spin-polarised): from 12 s (bands at 18 k-points) to 33 s (bands at 276 k-points) on 16 vCPUs (Intel Xeon), summing to 73 s.", "Together these used 58 vCPU-minutes."]}}